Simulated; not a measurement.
{"formula": "Pd5Ga2Sn", "space_group": "I4/mcm", "property": "electric field gradients and quadrupole couplings", "method": {"name": "r²SCAN", "program": "our DFT code", "known_error": "In our tests on 74 crystals, 83 quadrupole couplings of various elements lay typically 10% from the measured ones, and within 25% four times in five, though small ones can be far off."}, "notes": ["The gradients are for atoms at rest. Vzz is the tensor's principal value of largest size. A coupling is the size of eQVzz/h, for the isotope's tabulated quadrupole moment Q (Stone, IAEA, INDC(NDS)-0833, 2021). A site's number counts its element's sites in the structure's order.", "Spin–orbit coupling is left out, which can move the gradients at and beside Sn. In our tests it moved some heavy elements' by next to nothing, and Bi's in Bi₂Se₃ by over half."], "caution": "Some of these results are doubtful; see the notes after them.", "values": {"sites": {"Pd1": {"Vzz_1e21_V_per_m2": 1.42, "asymmetry": 0.0, "isotope": "105Pd", "quadrupole_coupling_size_MHz": 22.7, "highest_NQR_line_MHz": 6.81}, "Pd2": {"Vzz_1e21_V_per_m2": -2.25, "asymmetry": 0.49, "isotope": "105Pd", "quadrupole_coupling_size_MHz": 35.8, "highest_NQR_line_MHz": 10.3}, "Ga": {"Vzz_1e21_V_per_m2": 2.31, "asymmetry": 0.63, "Vzz_axis": "along c", "isotope": "69Ga", "quadrupole_coupling_size_MHz": 9.55, "highest_NQR_line_MHz": 5.08}, "Sn": {"Vzz_1e21_V_per_m2": -3.34, "asymmetry": 0.0}}}, "structure": {"cell": {"a": 6.785, "c": 10.837}, "sites": [["Pd", "4c", 0, 0, 0], ["Pd", "16l", 0.1536, 0.6536, 0.1499], ["Ga", "8h", 0.3556, 0.8556, 0], ["Sn", "4a", 0, 0, 0.25]], "relaxed_in": "r²SCAN", "starting_structure": "a calculated one from the Alexandria database"}, "ground_state": {"method": "r²SCAN", "program": "our DFT code", "energy_above_hull_meV_per_atom": 44, "magnetic_order": "none"}, "notes_on_the_results": {"notes": ["By Löwdin's projections, Ga's p orbital along the axis of Vzz holds 0.73 electrons, and the two across it 0.75 each on average. These counts move charge from anions to cations, so they compare only between sites with like neighbours, and to about 0.03 electron. In our tests an imbalance of under 0.2 electron followed the gradient poorly.", "The gradient at Pd1 and Pd2 is what is left of large parts that cancel. In our repeats of gradients over 0.3 × 10²¹ V/m² that passed our other checks, our DFT code's and VASP's sizes differed by over a quarter at 3 of 36 sites of Pd and 12 of 55 of Pt.", "At Pd1, Pd2 and Sn, a coarser mesh of k-points may change the gradient by up to a quarter, or by 0.04 × 10²¹ V/m² where it is small."]}, "run_times": {"this_property": ["Our DFT code, r²SCAN single point with electric field gradients (16 atoms, 800 k-points): 23 s on 16 vCPUs (Intel Xeon).", "Our DFT code, r²SCAN single point with electric field gradients (16 atoms, 432 k-points): 45 s on 4 vCPUs (Intel Xeon).", "Our DFT code, r²SCAN single point (16 atoms, 432 k-points): 71 s on 4 vCPUs (Intel Xeon).", "Together these used 14 vCPU-minutes."]}}